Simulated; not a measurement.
{"series": "dissociative adsorption, as the reaction changes (crystal: Ge; face: (001)-2×1; cover of the other sites: none; at the two atoms of one dimer (bare Ge and bare Sn))", "what_changes": "the reaction", "about": "These values are gathered from the members' own records, and the series may have further members that aren't given here. A pair of members is compared in the methods that have both. The methods disagree on it if two put it in opposite orders, each by more than any stated margin, and it's otherwise too close to tell if one is within that margin. Signs are counted likewise. A percentage is null where the mean size is within the margin. Agreement between methods doesn't show that they're right.", "quantities": [{"quantity": "the barrier from the lowest earlier minimum on the surface to the saddle, in eV"}, {"quantity": "the largest rise on the whole way from the reactants to the products, any desorption included, in eV"}, {"quantity": "the saddle's energy from the gas, in eV"}, {"quantity": "the adsorption energy, in eV", "methods_and_checks": ["Plane-wave PAW DFT on slabs in the DFT code, with no zero-point terms. A learned potential proposed the structures, r²SCAN+rVV10 converged them, and any other method is a single point on those. This sort of step missed our check against measurements. Against 3 measured activation energies of hydrides' and HCl's sticking on Si(001) and Ge(001), with zero-point terms added and the lowest of our mechanisms for each, r²SCAN+rVV10 was off by 0.33 eV on average (98% of their mean size), and too low in each. On the same structures the error was 0.26 eV (77%) in HSE06-D3(BJ), 0.21 eV (62%) in rev-vdW-DF2, 0.19 eV (57%) in RPBE. An apparent activation energy of sticking is only a rough measure of the saddle's energy from the gas. RPBE has no dispersion term, so can put a state that dispersion binds, as it does a large adsorbed molecule, far too high. The methods' agreement is therefore also counted without it."], "members": [{"member": "AsH₂C(CH₃)₃(g) → AsHC(CH₃)₃* + H*", "note": "Its reaction energy is for the product in which AsHC(CH₃)₃ goes to the Sn atom and H to the Ge atom, and its other values are for a path on which AsHC(CH₃)₃ goes to the Ge atom and H to the Sn atom.", "r²SCAN+rVV10": -1.36, "HSE06-D3(BJ)": -1.57, "rev-vdW-DF2": -1.07, "RPBE": -0.29}, {"member": "AsH₃(g) → AsH₂* + H*", "note": "Its reaction energy is for the product in which AsH₂ goes to the Sn atom and H to the Ge atom, and its other values are for a path on which AsH₂ goes to the Ge atom and H to the Sn atom.", "r²SCAN+rVV10": -0.87, "HSE06-D3(BJ)": -1.02, "rev-vdW-DF2": -0.65, "RPBE": -0.21}, {"member": "BH₃(g) → BH₂* + H*", "note": "Its own record lists a doubt.", "r²SCAN+rVV10": -1.48, "HSE06-D3(BJ)": -1.45, "rev-vdW-DF2": -1.18, "RPBE": -0.86}, {"member": "GeH₄(g) → GeH₃* + H*", "r²SCAN+rVV10": -0.42, "HSE06-D3(BJ)": -0.51, "rev-vdW-DF2": -0.29, "RPBE": 0.22}, {"member": "Ge₂H₆(g) → Ge₂H₅* + H*", "note": "Its own record lists a doubt. Its reaction energy is for the product in which Ge₂H₅ goes to the Sn atom and H to the Ge atom, and its other values are for a path on which Ge₂H₅ goes to the Ge atom and H to the Sn atom.", "r²SCAN+rVV10": -0.6, "HSE06-D3(BJ)": -0.75, "rev-vdW-DF2": -0.5, "RPBE": 0.13}, {"member": "H₂O(g) → OH* + H*", "r²SCAN+rVV10": -0.68, "HSE06-D3(BJ)": -0.6, "rev-vdW-DF2": -0.51, "RPBE": -0.21}, {"member": "NH₃(g) → NH₂* + H*", "r²SCAN+rVV10": -1.26, "HSE06-D3(BJ)": -1.22, "rev-vdW-DF2": -1.03, "RPBE": -0.66}, {"member": "PH₃(g) → PH₂* + H*", "r²SCAN+rVV10": -1.1, "HSE06-D3(BJ)": -1.19, "rev-vdW-DF2": -0.86, "RPBE": -0.42}, {"member": "SbH₃(g) → SbH₂* + H*", "note": "Its own record lists a doubt. Its reaction energy is for the product in which SbH₂ goes to the Sn atom and H to the Ge atom, and its other values are for a path on which SbH₂ goes to the Ge atom and H to the Sn atom.", "r²SCAN+rVV10": -0.88, "HSE06-D3(BJ)": -1.06, "rev-vdW-DF2": -0.65, "RPBE": -0.2}, {"member": "SiHCl₃(g) → SiCl₃* + H*", "r²SCAN+rVV10": -0.44, "HSE06-D3(BJ)": -0.62, "rev-vdW-DF2": -0.39, "RPBE": 0.27}, {"member": "SiH₂Cl₂(g) → SiHCl₂* + H*", "note": "Its own record lists a doubt. Its reaction energy is for the product in which SiHCl₂ goes to the Sn atom and H to the Ge atom, and its other values are for a path on which SiHCl₂ goes to the Ge atom and H to the Sn atom.", "r²SCAN+rVV10": -0.39, "HSE06-D3(BJ)": -0.56, "rev-vdW-DF2": -0.32, "RPBE": 0.33}, {"member": "SiH₃CH₃(g) → SiH₂CH₃* + H*", "note": "Its own record lists a doubt. Its reaction energy is for the product in which SiH₂CH₃ goes to the Sn atom and H to the Ge atom, and its other values are for a path on which SiH₂CH₃ goes to the Ge atom and H to the Sn atom.", "r²SCAN+rVV10": -0.51, "HSE06-D3(BJ)": -0.6, "rev-vdW-DF2": -0.4, "RPBE": 0.12}, {"member": "SiH₃Cl(g) → SiH₂Cl* + H*", "note": "Its own record lists a doubt. Its reaction energy is for the product in which SiH₂Cl goes to the Sn atom and H to the Ge atom, and its other values are for a path on which SiH₂Cl goes to the Ge atom and H to the Sn atom.", "r²SCAN+rVV10": -0.41, "HSE06-D3(BJ)": -0.51, "rev-vdW-DF2": -0.35, "RPBE": 0.12}, {"member": "SiH₄(g) → SiH₃* + H*", "r²SCAN+rVV10": -0.34, "HSE06-D3(BJ)": -0.41, "rev-vdW-DF2": -0.26, "RPBE": 0.09}, {"member": "Si₂H₆(g) → Si₂H₅* + H*", "note": "Its own record lists a doubt. Its reaction energy is for the product in which Si₂H₅ goes to the Sn atom and H to the Ge atom, and its other values are for a path on which Si₂H₅ goes to the Ge atom and H to the Sn atom.", "r²SCAN+rVV10": -0.59, "HSE06-D3(BJ)": -0.79, "rev-vdW-DF2": -0.42, "RPBE": 0.43}, {"member": "Si₃H₈(g) → SiH(SiH₃)₂* + H*", "note": "Its own record lists a doubt.", "r²SCAN+rVV10": -0.71, "HSE06-D3(BJ)": -0.94, "rev-vdW-DF2": -0.62, "RPBE": 0.27}, {"member": "SnH₄(g) → SnH₃* + H*", "note": "Its own record lists a doubt. ", "r²SCAN+rVV10": -0.59, "HSE06-D3(BJ)": -0.68, "rev-vdW-DF2": -0.44, "RPBE": 0.03}], "agreement": {"margin": 0.03, "all methods but RPBE": {"on_each_member's_sign": {"agree": 17, "disagree": 0}, "on_each_pair's_order": {"agree": 113, "disagree": 5, "too_close_to_tell": 18}}, "all methods": {"on_each_member's_sign": {"agree": 7, "disagree": 9, "too_close_to_tell": 1}, "on_each_pair's_order": {"agree": 90, "disagree": 30, "too_close_to_tell": 16}}, "HSE06-D3(BJ) against r²SCAN+rVV10": {"on_each_member's_sign": {"agree": 17, "disagree": 0}, "on_each_pair's_order": {"agree": 118, "disagree": 4, "too_close_to_tell": 14}, "mean_difference": -0.109, "mean_absolute_difference_as_percent_of_the_mean_size": 17.0, "mean_absolute_difference_in_changes_between_members_as_percent_of_their_mean_size": 25.2}, "rev-vdW-DF2 against r²SCAN+rVV10": {"on_each_member's_sign": {"agree": 17, "disagree": 0}, "on_each_pair's_order": {"agree": 119, "disagree": 0, "too_close_to_tell": 17}, "mean_difference": 0.158, "mean_absolute_difference_as_percent_of_the_mean_size": 21.3, "mean_absolute_difference_in_changes_between_members_as_percent_of_their_mean_size": 23.4}, "RPBE against r²SCAN+rVV10": {"on_each_member's_sign": {"agree": 7, "disagree": 9, "too_close_to_tell": 1}, "on_each_pair's_order": {"agree": 100, "disagree": 18, "too_close_to_tell": 18}, "mean_difference": 0.694, "mean_absolute_difference_as_percent_of_the_mean_size": 93.3, "mean_absolute_difference_in_changes_between_members_as_percent_of_their_mean_size": 47.6}}}, {"quantity": "the reaction energy, in eV", "methods_and_checks": ["Plane-wave PAW DFT on slabs in the DFT code, with no zero-point terms. A learned potential proposed the structures, r²SCAN+rVV10 converged them, and any other method is a single point on those. This sort of step missed our check against measurements. Against 3 measured activation energies of hydrides' and HCl's sticking on Si(001) and Ge(001), with zero-point terms added and the lowest of our mechanisms for each, r²SCAN+rVV10 was off by 0.33 eV on average (98% of their mean size), and too low in each. On the same structures the error was 0.26 eV (77%) in HSE06-D3(BJ), 0.21 eV (62%) in rev-vdW-DF2, 0.19 eV (57%) in RPBE. An apparent activation energy of sticking is only a rough measure of the saddle's energy from the gas. RPBE has no dispersion term, so can put a state that dispersion binds, as it does a large adsorbed molecule, far too high. The methods' agreement is therefore also counted without it."], "members": [{"member": "AsH₂C(CH₃)₃(g) → AsHC(CH₃)₃* + H*", "note": "Its reaction energy is for the product in which AsHC(CH₃)₃ goes to the Sn atom and H to the Ge atom, and its other values are for a path on which AsHC(CH₃)₃ goes to the Ge atom and H to the Sn atom.", "r²SCAN+rVV10": -1.79, "HSE06-D3(BJ)": -1.91, "rev-vdW-DF2": -1.38, "RPBE": -0.53}, {"member": "AsH₃(g) → AsH₂* + H*", "note": "Its reaction energy is for the product in which AsH₂ goes to the Sn atom and H to the Ge atom, and its other values are for a path on which AsH₂ goes to the Ge atom and H to the Sn atom.", "r²SCAN+rVV10": -1.53, "HSE06-D3(BJ)": -1.58, "rev-vdW-DF2": -1.16, "RPBE": -0.84}, {"member": "BH₃(g) → BH₂* + H*", "note": "Its own record lists a doubt.", "r²SCAN+rVV10": -1.21, "HSE06-D3(BJ)": -1.17, "rev-vdW-DF2": -0.93, "RPBE": -0.58}, {"member": "GeH₄(g) → GeH₃* + H*", "r²SCAN+rVV10": -1.4, "HSE06-D3(BJ)": -1.47, "rev-vdW-DF2": -1.04, "RPBE": -0.73}, {"member": "Ge₂H₆(g) → Ge₂H₅* + H*", "note": "Its own record lists a doubt. Its reaction energy is for the product in which Ge₂H₅ goes to the Sn atom and H to the Ge atom, and its other values are for a path on which Ge₂H₅ goes to the Ge atom and H to the Sn atom.", "r²SCAN+rVV10": -1.73, "HSE06-D3(BJ)": -1.87, "rev-vdW-DF2": -1.32, "RPBE": -0.65}, {"member": "H₂O(g) → OH* + H*", "r²SCAN+rVV10": -0.87, "HSE06-D3(BJ)": -0.72, "rev-vdW-DF2": -0.52, "RPBE": -0.24}, {"member": "NH₃(g) → NH₂* + H*", "r²SCAN+rVV10": -0.68, "HSE06-D3(BJ)": -0.58, "rev-vdW-DF2": -0.32, "RPBE": 0.03}, {"member": "PH₃(g) → PH₂* + H*", "r²SCAN+rVV10": -1.2, "HSE06-D3(BJ)": -1.26, "rev-vdW-DF2": -0.84, "RPBE": -0.46}, {"member": "SbH₃(g) → SbH₂* + H*", "note": "Its own record lists a doubt. Its reaction energy is for the product in which SbH₂ goes to the Sn atom and H to the Ge atom, and its other values are for a path on which SbH₂ goes to the Ge atom and H to the Sn atom.", "r²SCAN+rVV10": -1.77, "HSE06-D3(BJ)": -1.86, "rev-vdW-DF2": -1.39, "RPBE": -1.02}, {"member": "SiHCl₃(g) → SiCl₃* + H*", "r²SCAN+rVV10": -1.4, "HSE06-D3(BJ)": -1.58, "rev-vdW-DF2": -1.07, "RPBE": -0.42}, {"member": "SiH₂Cl₂(g) → SiHCl₂* + H*", "note": "Its own record lists a doubt. Its reaction energy is for the product in which SiHCl₂ goes to the Sn atom and H to the Ge atom, and its other values are for a path on which SiHCl₂ goes to the Ge atom and H to the Sn atom.", "r²SCAN+rVV10": -1.38, "HSE06-D3(BJ)": -1.53, "rev-vdW-DF2": -1.03, "RPBE": -0.44}, {"member": "SiH₃CH₃(g) → SiH₂CH₃* + H*", "note": "Its own record lists a doubt. Its reaction energy is for the product in which SiH₂CH₃ goes to the Sn atom and H to the Ge atom, and its other values are for a path on which SiH₂CH₃ goes to the Ge atom and H to the Sn atom.", "r²SCAN+rVV10": -1.32, "HSE06-D3(BJ)": -1.41, "rev-vdW-DF2": -0.94, "RPBE": -0.48}, {"member": "SiH₃Cl(g) → SiH₂Cl* + H*", "note": "Its own record lists a doubt. Its reaction energy is for the product in which SiH₂Cl goes to the Sn atom and H to the Ge atom, and its other values are for a path on which SiH₂Cl goes to the Ge atom and H to the Sn atom.", "r²SCAN+rVV10": -1.28, "HSE06-D3(BJ)": -1.38, "rev-vdW-DF2": -0.92, "RPBE": -0.47}, {"member": "SiH₄(g) → SiH₃* + H*", "r²SCAN+rVV10": -1.21, "HSE06-D3(BJ)": -1.27, "rev-vdW-DF2": -0.84, "RPBE": -0.56}, {"member": "Si₂H₆(g) → Si₂H₅* + H*", "note": "Its own record lists a doubt. Its reaction energy is for the product in which Si₂H₅ goes to the Sn atom and H to the Ge atom, and its other values are for a path on which Si₂H₅ goes to the Ge atom and H to the Sn atom.", "r²SCAN+rVV10": -1.49, "HSE06-D3(BJ)": -1.66, "rev-vdW-DF2": -1.11, "RPBE": -0.5}, {"member": "Si₃H₈(g) → SiH(SiH₃)₂* + H*", "note": "Its own record lists a doubt.", "r²SCAN+rVV10": -1.76, "HSE06-D3(BJ)": -2.04, "rev-vdW-DF2": -1.36, "RPBE": -0.4}, {"member": "SnH₄(g) → SnH₃* + H*", "note": "Its own record lists a doubt. ", "r²SCAN+rVV10": -1.69, "HSE06-D3(BJ)": -1.79, "rev-vdW-DF2": -1.32, "RPBE": -0.93}], "agreement": {"margin": 0.03, "all methods but RPBE": {"on_each_member's_sign": {"agree": 17, "disagree": 0}, "on_each_pair's_order": {"agree": 119, "disagree": 3, "too_close_to_tell": 14}}, "all methods": {"on_each_member's_sign": {"agree": 16, "disagree": 0, "too_close_to_tell": 1}, "on_each_pair's_order": {"agree": 80, "disagree": 42, "too_close_to_tell": 14}}, "HSE06-D3(BJ) against r²SCAN+rVV10": {"on_each_member's_sign": {"agree": 17, "disagree": 0}, "on_each_pair's_order": {"agree": 122, "disagree": 1, "too_close_to_tell": 13}, "mean_difference": -0.0806, "mean_absolute_difference_as_percent_of_the_mean_size": 8.2, "mean_absolute_difference_in_changes_between_members_as_percent_of_their_mean_size": 32.0}, "rev-vdW-DF2 against r²SCAN+rVV10": {"on_each_member's_sign": {"agree": 17, "disagree": 0}, "on_each_pair's_order": {"agree": 122, "disagree": 0, "too_close_to_tell": 14}, "mean_difference": 0.366, "mean_absolute_difference_as_percent_of_the_mean_size": 26.2, "mean_absolute_difference_in_changes_between_members_as_percent_of_their_mean_size": 9.2}, "RPBE against r²SCAN+rVV10": {"on_each_member's_sign": {"agree": 16, "disagree": 0, "too_close_to_tell": 1}, "on_each_pair's_order": {"agree": 83, "disagree": 33, "too_close_to_tell": 20}, "mean_difference": 0.852, "mean_absolute_difference_as_percent_of_the_mean_size": 61.1, "mean_absolute_difference_in_changes_between_members_as_percent_of_their_mean_size": 68.4}}}]}